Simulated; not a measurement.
{"formula": "SrMoO4", "space_group": "I4_1/a", "property": "point defect", "of": {"defect": "Li on Sr's site"}, "method": {"name": "HSE06 supercell at one k-point, with the atoms held where r²SCAN left them after a search in PBEsol, and corrected for its size", "program": "VASP 6.6.1, with our DFT code for the band gap and the permittivities, and pydefect 0.10.1 for the correction", "known_error": "Only two deep acceptors' levels were checked, which were 0.06 and 0.13 eV deeper than measured; it binds localised holes less deeply than our study in r²SCAN, by up to 2 eV in the widest gaps."}, "notes": ["Charges from +1 to −1 were calculated, in a supercell of 60 atoms whose images lie 10.4 Å apart. There, at one mean-value k-point, away from Γ, VASP relaxed eight defect structures with PBEsol, and then, with r²SCAN, the best at each charge that the defect held. A relaxation stops, often at its first step in the second functional, once it is predicted to gain under 4 meV more in the first or 8 meV in the second, and that gain is counted. One that runs out of steps may have up to 50 meV left. The size correction (after Kumagai and Oba) uses a static permittivity of 7.9 to 9.9 by axis.", "In such a compound of Mo, HSE06's gap may be too wide as well as too narrow, and the levels' depths err with it.", "The remaining notes are on the crystal's structure and ground state.", "In a wide-gap oxide of Ti, V, Nb, Ta, Mo or W, the gap in r²SCAN is typically 0 to 15% below the measured edge of absorption, by our tests."], "caution": "Some of these results are doubtful; see the notes after them.", "values": {"host_band_gap_eV": 5.25, "stable_charges": [1, -1], "transition_levels": [{"charges": "+1/-1", "above_valence_band_eV": 1.07, "below_conduction_band_eV": 4.17}]}, "structure": {"origin_choice": 2, "cell": {"a": 5.411, "c": 11.984}, "sites": [["Sr", "4a", 0, 0.25, 0.125], ["Mo", "4b", 0, 0.25, 0.625], ["O", "16f", 0.1379, 0.0137, 0.7065]], "relaxed_in": "r²SCAN", "starting_structure": "a measured one from the Crystallography Open Database"}, "ground_state": {"method": "r²SCAN", "program": "our DFT code", "energy_above_hull_meV_per_atom": 0, "magnetic_order": "none"}, "notes_on_the_results": {"notes": ["VASP then ran HSE06 on three of the defect's structures and on the perfect cell, with the atoms held. Those are the states that were stable in r²SCAN or might become so, and the hybrid hasn't tested any other charge. The valence-band top is the perfect cell's highest level, moved by r²SCAN's step from its k-point to the true top, and the gap of 5.2 eV is HSE06's by our DFT code.", "As the Fermi level rises through the gap, the defect's charge goes from +1 to −1. (+1/−1) lies 1.07 eV above the valence-band top and 4.17 eV below the conduction-band bottom. It takes more than one electron at once (negative U), and there the charge 0 lies 0.25 eV higher.", "Counting from the valence-band top, the study from r²SCAN's energies, in the same gap, has (+1/0) unsettled at 0.85 eV; (0/−1) at 1.10 eV. That study's energy at a charge of 0 isn't plain r²SCAN's, whose self-interaction tends to spread a carrier. The trapped hole's energy is taken from its orbital, as calculated in the same structure without that carrier.", "At a charge of −1, it has 3 O at 1.98 to 2.06 Å, where Sr had 8 O at 2.58 to 2.61 Å, and lies 0.9 Å off the site. At a charge of +1, it has 4 O at 1.99 to 2.62 Å, where Sr had 8 O at 2.58 to 2.61 Å, and lies 0.8 Å off the site, and one O atom has moved 1.1 Å off its site.", "At a charge of +1, HSE06 leaves a force of 1.3 eV/Å, net of any in the perfect cell, on an atom, so that state might gain up to some tenths of an eV by relaxing. With self-interaction taken out, the study in r²SCAN traps a hole 1.10 eV from the valence-band top, at a charge of 0. Methods can differ by half an eV or more on such a carrier, even on one structure.", "Places off the site weren't searched at a charge of −1, and so small an ion may lie lower at one. This Li has no valence electron left to give once the defect's charge is −1, so at +1 the further holes are on the host's atoms, some of which may have formed a new bond. Only the nearest neighbours are listed, so longer bonds may be left out.", "The remaining notes are on the crystal's structure and ground state.", "Learned potentials relaxed some other structures of this formula and put them higher, and DFT didn't calculate them, so one may still be lower."]}, "run_times": {"this_property": ["Our DFT code, r²SCAN single point (12 atoms, 75 k-points): 3 s on 4 vCPUs (AMD EPYC).", "Our DFT code, HSE06 single point with band energies (12 atoms, 32 k-points, bands at 1 k-point): 15 s on 16 vCPUs (AMD EPYC).", "Our DFT code, r²SCAN single point with band energies (12 atoms, 128 k-points, bands at 4 k-points): 11 s on 4 vCPUs (AMD EPYC).", "Our DFT code, r²SCAN DFPT Γ-point phonons, permittivity and Born charges with their ground state (12 atoms, 75 k-points, 75-point k-mesh for the density and further k-points of its own for the field's response): 11 s on 16 vCPUs (AMD EPYC).", "pydefect, finite-size charge corrections, 18 runs: 2 to 3 s each on 4 vCPUs, summing to 38 s.", "Its runs, timed or not, include those on the perfect crystal, and the semilocal search for the defect's structures."]}}